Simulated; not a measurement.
{"step": "CH2N* → HCN* + H*", "face": "D0₂₃-ZrAl₃(110)", "about": "Part of a network of reactions for the thermal atomic layer deposition of ZrAl3 on itself. The slab was cut from the crystal at rev-vdW-DF2's lattice (a = 4.007, c = 17.296 Å), and is 8.6 Å thick, with its lowest 57% of atoms held and Al outermost. In rev-vdW-DF2 it had the lowest surface energy of 26 endings of 5 low-index faces that aren't polar, each in its smallest cell, at chemical potentials midway between those of the film's equilibria with its two neighbouring solids. In rev-vdW-DF2's tests of this slab with Cl, CO and an adatom, a finer k-mesh than the energies' moved an energy of adsorption by up to 0.03 eV (1.9%), a wider cell (where the site was the same) by 0.01 eV (0.7%), and more held layers by 0.05 eV (3.6%), where the percentages are of those energies' mean size. The film is taken to be this form of the crystal, though it may grow in another, or be amorphous.", "method": "Plane-wave PAW DFT in our DFT code. rev-vdW-DF2 made the structures and vibrations, from starts that learned potentials proposed, and r²SCAN+rVV10, optB88-vdW and RPBE are single points on those structures. optB88-vdW is close kin to rev-vdW-DF2, so their agreement shows little, and RPBE has no dispersion, so it binds large fragments too weakly. A star marks what is adsorbed. Each fragment is alone in its cell on a clean face, where a film that grows is crowded and rough. Energies are electronic, with no zero-point energy unless they say so. The slab is Al66Zr18, with its lowest 48 atoms held, in a cell of 1.47 nm² by 22.5 Å, with a dipole correction. Its k-mesh is 2×2 shifted for structures and 3×3 shifted for energies, which are extrapolated from a Gaussian smearing of 0.2 eV. Each energy had a search for lower electronic states. rev-vdW-DF2's also tested for a magnet, and the other methods have spin only where it found one. Wavenumbers are with the slab held still, so by the reduced mass the stretch of a bond to one of its atoms is too low, by up to about half where that atom is much the lighter. Reactants and products are each at their lowest found, and apart, from runs that aren't among those timed here. Atoms count as bonded within 1.22 times the sum of their covalent radii plus 0.1 Å, and hollows of different stacking aren't told apart.", "search": "The learned potential PET-MAD began 18 scans and 40 guesses with the bonds half made, and refined the lowest, which it also tried at 24 other places. Another learned potential climbed from 32 copies of the lowest tops. DFT tried 2 of the lowest paths, and a lower one may exist. Moves between sites and conformers are taken to be faster than the step. One calculator jumped between all these structures, which is the likely cause of any warning on its trajectory's energy.", "known_errors": ["Against 15 barriers of small molecules on Ru, Rh, Ir and NiAl, derived from measurements (three are those of functionals that match molecular beams, one of them RPBE), the mean absolute error was 0.41 eV (46% of the mean size) in rev-vdW-DF2, 0.50 (55%) in r²SCAN+rVV10, 0.35 (39%) in optB88-vdW and 0.16 (18%) in RPBE. On average rev-vdW-DF2 put the 7 from the gas 0.56 eV (77%) too low, the 5 splittings on the surface 0.29 eV (31%) too low and the 3 recombinations 0.28 eV (22%) too high. In rev-vdW-DF2, 29 differences between them of over 0.2 eV (0.87 on average) were 58% off, and 86% had the right sign. So rev-vdW-DF2 missed our pass mark (0.2 eV and 25%, with differences under 50% off and 85% right in sign). RPBE met it. Trends between faces are barely tested. No measured case had a halogen, a precursor or a large ligand, or was on Mo or a silicide.", "A random 162 steps were searched again on PET-MAD alone, about three times as hard and from another seed. In rev-vdW-DF2 its top was over 0.1 eV lower (about 14% of a typical barrier) in 24, and that much higher in 11. Only 10 of the lower ones were converged saddles that lead to the products, and those were at most 0.5 eV lower.", "As a test of the program alone, VASP made r²SCAN+rVV10 single points on the same structures for 1099 steps of smaller fragments without spin. Its barriers differed from our DFT code's by a mean 0.004 eV (0.6% of their mean size), and by at most 0.03."], "outcome": "The top is a saddle that was converged on DFT's forces, with a negative curvature along its mode. DFT relaxations from its two sides gave the structures before and after it. Those could stop at 0.05 eV/Å, so either may be a shelf and no true minimum.", "top_above_the_reactants_eV": {"rev-vdW-DF2": 1.21, "r²SCAN+rVV10": 1.29, "optB88-vdW": 1.23, "RPBE": 1.38, "range": "0.17 eV, 13% of their mean size (0.08 eV without RPBE)"}, "reaction_energy_eV": {"rev-vdW-DF2": 0.66, "r²SCAN+rVV10": 0.75, "optB88-vdW": 0.66, "RPBE": 0.7, "range": "0.09 eV, 13% of their mean size (0.09 eV without RPBE)", "signs": "agree"}, "rates": {"about": "By transition-state theory, at kT/h over the highest in free energy of the top and the two sides, with no tunnelling, diffusion or count of equivalent paths. Where two fragments meet, a constant is per site, and is to be multiplied by both coverages. The adsorbate's atoms vibrate harmonically on a rigid slab, with imaginary modes and those under 50 cm⁻¹ raised to that, which understates the entropy of what is loosely bound.", "°C": [200, 300, 400], "forward": {"rev-vdW-DF2_zero_point_change_to_the_top_eV": -0.15, "rev-vdW-DF2_prefactor_over_the_top_at_300_°C_per_s": "5.2e+12", "log10_rate_constant_per_s": {"rev-vdW-DF2": [1.4, 3.4, 4.8], "r²SCAN+rVV10": [0.6, 2.7, 4.3], "optB88-vdW": [1.2, 3.2, 4.7], "RPBE": [-0.4, 1.9, 3.6], "range": [1.8, 1.5, 1.2], "range_without_RPBE": [0.8, 0.7, 0.5]}}, "backward": {"rev-vdW-DF2_zero_point_change_to_the_top_eV": 0.02, "rev-vdW-DF2_prefactor_over_the_top_at_300_°C_per_s": "6.6e+12", "log10_rate_constant_per_s": {"rev-vdW-DF2": [6.7, 7.8, 8.5], "r²SCAN+rVV10": [6.8, 7.8, 8.6], "optB88-vdW": [6.4, 7.6, 8.4], "RPBE": [5.3, 6.6, 7.6], "range": [1.5, 1.2, 1.0], "range_without_RPBE": [0.4, 0.2, 0.2]}}}, "in_rev-vdW-DF2": {"apart": {"CH2N*": "C to 1 Zr; N to 2 Al and 1 Zr", "HCN*": "C to 2 Al and 1 Zr; N to 2 Al and 1 Zr", "H*": "H to 2 Al"}, "along_the_path": {"before": {"eV_against_the_top_on_the_structures_mesh": -0.34, "parting_C1–H3_Å": 1.11, "bonded": "C to 1 Al and 1 Zr; N to 2 Al and 1 Zr"}, "top": {"eV_against_the_top_on_the_structures_mesh": 0.0, "parting_C1–H3_Å": 1.61, "bonded": "C to 1 Al and 1 Zr; H to 1 Al and 1 Zr; N to 2 Al and 1 Zr"}, "after": {"eV_against_the_top_on_the_structures_mesh": -0.3, "parting_C1–H3_Å": 2.73, "bonded": "C to 1 Al and 1 Zr; H to 2 Al and 1 Zr; N to 2 Al and 1 Zr"}}, "at_the_top": {"bonds_to_the_slab_Å": {"C1–Al(s)": [2.01], "C1–Zr(s)": [2.49], "H3–Zr(s)": [1.98], "H3–Al(s)": [1.99], "N4–Al(s)": [1.89, 1.94], "N4–Zr(s)": [2.33]}, "own_bonds_Å": {"C1–H2": 1.1, "C1–N4": 1.38}, "bader_charge_e": -2.5, "bader_charges_e": {"C1": -0.28, "H2": 0.03, "H3": -0.42, "N4": -1.83}, "work_function_eV": {"clean": 4.21, "with_it": 4.1}, "d_band_centre_of_the_bonded_atoms_when_clean_eV": 1.24, "largest_move_of_a_slab_atom_Å": 0.29, "wavenumbers_cm-1": "779i 302 345 431 495 542 633 984 1161 1181 1403 2918", "structure_Å": "C1 0.00 0.00 0.81; H2 -0.05 -0.46 1.81; H3 -1.18 -1.04 0.46; N4 1.15 -0.25 0.08; Zr(s) -0.46 -1.09 -1.39; Al(s) -1.05 1.59 0.17; Al(s) -3.06 -0.61 -0.01; Al(s) 1.63 1.05 -1.27; Al(s) 2.23 -1.78 -0.17"}}, "run_times": ["a search for a fragment's poses with the learned potential PET-MAD (88 atoms): 308 s on 16 vCPUs (AMD EPYC).", "a search for a step's saddles with the learned potential PET-MAD (88 atoms): 406 s on 16 vCPUs (Intel Xeon).", "rev-vdW-DF2 search for a saddle and its ends in our DFT code, with the learned potential PET-MAD choosing the steps (88 atoms): 454 s on 16 vCPUs (AMD EPYC).", "rev-vdW-DF2 relaxation of a slab in our DFT code (84 atoms): 34 s on 16 vCPUs (Intel Xeon).", "rev-vdW-DF2 single point on a slab in our DFT code, with a search for lower electronic states, 3 runs (84 to 88 atoms): 20 to 526 s each on 16 vCPUs (AMD EPYC, Intel Xeon).", "r²SCAN+rVV10 single point on a slab in our DFT code, with a search for lower electronic states, 2 runs (84 to 88 atoms): 74 to 121 s each on 16 vCPUs (AMD EPYC, Intel Xeon).", "optB88-vdW single point on a slab in our DFT code, with a search for lower electronic states, 2 runs (84 to 88 atoms): 33 to 95 s each on 16 vCPUs (AMD EPYC, Intel Xeon).", "RPBE single point on a slab in our DFT code, with a search for lower electronic states, 2 runs (84 to 88 atoms): 25 to 51 s each on 16 vCPUs (AMD EPYC, Intel Xeon).", "searches for saddles and their ends with a learned potential, and not DFT (88 atoms): 20 s on one shared H100.", "rev-vdW-DF2 force constants of an adsorbate by finite differences in our DFT code (88 atoms): 253 s on 16 vCPUs (AMD EPYC)."]}